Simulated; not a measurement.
{"formula": "SrRuO3", "space_group": "P6_3mc", "property": "orbital make-up of the electronic states", "method": {"name": "r²SCAN, with Löwdin's projections of the states", "program": "our DFT code", "known_error": "In our tests on 61 crystals, our DFT code and VASP agreed within 0.05 eV on a centre and 1 point on a share nine times in ten, but another choice of orbitals often changes a share by 10 to 60% of itself, and typically moves a centre by 0.1 eV, or by 0.3 for an early metal's d and 0.7 for a metal's p."}, "notes": ["Our DFT code projects the states on free atoms' orbitals, made orthogonal by Löwdin's method, and our own script averages over energy, so counts and shares are approximate.", "A shell's centre is the mean energy of the middle 80% of its filled states, over all its element's atoms, and its marks are the means around their 10% and 90% points. Its count includes its share of the bonds, so a formally empty shell has one too.", "What a shell has below the lowest energy that is counted, as in the 2s bands of N, O and F, is left out, so its count can be short.", "Energies are from the valence-band top, and states are counted down to −12 eV. A shell may have gaps between its marks, so its centre is a mean and needn't be a level. Weight in a distant band can pull a mark far out, and the centre too.", "The shares of the highest filled and the lowest empty state are means over any states that are degenerate with them. Those within 0.3 eV can differ, since a flatter band nearby can outweigh that state.", "The rest of the states lies in shells that aren't named, such as most elements' outer s, or in no orbital, as between the atoms. Most metals' empty p shells aren't projected on, so their neighbours' counts and shares take in part of that weight.", "The empty d shell of Sr is projected on for the shares, and not for the counts.", "The d shell of Sr is wide enough to take in part of the neighbours' states, so its weight in the filled states can be too high.", "The remaining notes are on the crystal's structure and ground state.", "r²SCAN can choose the wrong magnetic order, or give one to a crystal that really has none."], "caution": "The crystal's structure or ground state is in some doubt; see the notes after the results.", "structure": {"cell": {"a": 5.564, "c": 5.112}, "sites": [["Sr", "2b", "1/3", "2/3", 0], ["Ru", "2a", 0, 0, 0.1319], ["O", "6c", 0.1584, 0.8416, 0.3783]], "relaxed_in": "r²SCAN", "starting_structure": "a calculated one from the Alexandria database"}, "values": {"filled_shells": {"Ru 4d": {"electrons_per_atom": 6.0, "centre_eV": -3.98, "lower_mark_eV": -7.0, "upper_mark_eV": -0.5}, "O 2p": {"electrons_per_atom": 5.0, "centre_eV": -4.26, "lower_mark_eV": -6.5, "upper_mark_eV": -2.0}}, "shares_within_0.3_eV_of_the_valence_band_top_percent": {"Ru 4d": 59, "O 2p": 37, "Sr 4d": 2, "the rest": 2}, "shares_within_0.3_eV_of_the_conduction_band_bottom_percent": {"Ru 4d": 61, "O 2p": 33, "Sr 4d": 3, "the rest": 3}, "shares_of_the_highest_filled_state_percent": {"Ru 4d": 56, "O 2p": 41, "Sr 4d": 2, "the rest": 2}, "shares_of_the_lowest_empty_state_percent": {"Ru 4d": 61, "O 2p": 34, "the rest": 5}}, "ground_state": {"method": "r²SCAN", "program": "our DFT code", "energy_above_hull_meV_per_atom": 95, "magnetic_order": "antiferromagnetic"}, "notes_on_the_results": {"notes": ["The remaining notes are on the crystal's structure and ground state.", "The crystal lies 95 meV per atom above another structure of this formula, one from the Materials Project in space group Pnma.", "In its magnetic order, a distortion shifts atoms by up to 0.07 Å, which is averaged out in the structure that is given.", "Without a U, the gap in r²SCAN of a compound with moments on an open d shell can be several times too narrow.", "The ground state leaves out spin–orbit coupling, which is strong on Ru, and can change or remove the moments, and with them the order and any gap."]}, "run_times": {"this_property": ["Our DFT code, r²SCAN single point with density of states, 2 runs (20 atoms, 108 k-points, 864-point k-mesh for the density of states, spin-polarised): 86 s each on 16 vCPUs (AMD EPYC).", "Of these, the runs added for the analysis of the shells (methods run: r²SCAN) used 23 vCPU-minutes.", "Of these, the runs added for the analysis of the band edges (methods run: r²SCAN) used 23 vCPU-minutes.", "A calculation may also rest on runs that weren't added for it."]}}